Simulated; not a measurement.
{"formula": "Ca3RhGe3", "space_group": "Cmcm", "property": "electric field gradients and quadrupole couplings", "method": {"name": "r²SCAN", "program": "dft", "known_error": "In our tests on 74 crystals, 83 quadrupole couplings of various elements lay typically 10% from the measured ones, and within 25% four times in five, though small ones can be far off."}, "notes": ["The gradients are for atoms at rest. Vzz is the tensor's principal value of largest size. A coupling is the size of eQVzz/h, for the isotope's tabulated quadrupole moment Q (Stone, IAEA, INDC(NDS)-0833, 2021). A site's number counts its element's sites in the structure's order."], "caution": "Some of these results are doubtful; see the notes after them.", "structure": {"cell": {"a": 4.218, "b": 10.738, "c": 13.581}, "sites": [["Ca", "4c", 0, 0.0029, 0.25], ["Ca", "8f", 0, 0.2812, 0.6014], ["Rh", "4a", 0, 0, 0], ["Ge", "4c", 0, 0.2931, 0.25], ["Ge", "8f", 0, 0.4329, 0.0907]], "relaxed_in": "r²SCAN", "starting_structure": "a calculated one from the Alexandria database"}, "values": {"sites": {"Ca1": {"Vzz_1e21_V_per_m2": -0.73, "asymmetry": 0.06, "Vzz_axis": "along c (towards a neighbouring Rh)", "isotope": "43Ca", "quadrupole_coupling_size_MHz": 0.721, "highest_NQR_line_MHz": 0.155}, "Ca2": {"Vzz_1e21_V_per_m2": -1.48, "asymmetry": 0.02, "Vzz_axis": "at 56° to its shortest bond (to Ge)", "isotope": "43Ca", "quadrupole_coupling_size_MHz": 1.46, "highest_NQR_line_MHz": 0.312}, "Rh": {"Vzz_1e21_V_per_m2": -3.49, "asymmetry": 0.9}, "Ge1": {"Vzz_1e21_V_per_m2": -11.7, "asymmetry": 0.6, "isotope": "73Ge", "quadrupole_coupling_size_MHz": 55.7, "highest_NQR_line_MHz": 9.0}, "Ge2": {"Vzz_1e21_V_per_m2": 11.9, "asymmetry": 0.42, "isotope": "73Ge", "quadrupole_coupling_size_MHz": 56.2, "highest_NQR_line_MHz": 9.23}}}, "ground_state": {"method": "r²SCAN", "program": "dft", "energy_above_hull_meV_per_atom": 61, "magnetic_order": "none"}, "notes_on_the_results": {"notes": ["At Rh, Ge1 and Ge2, a coarser mesh of k-points may change the gradient by up to a quarter, or by 0.04 × 10²¹ V/m² where it is small.", "Where the asymmetry is near 1, Vzz's sign and axis say little."]}, "run_times": {"this_property": ["r²SCAN single point with electric field gradients, 2 runs (14 atoms): 15 s (324 k-points) and 23 s (648 k-points) on 16 vCPUs (AMD EPYC)."]}}